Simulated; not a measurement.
{"formula": "Sr4PbTe5", "space_group": "I4/mmm", "property": "relaxed structure and formation energy", "method": {"name": "r²SCAN+rVV10", "program": "dft"}, "notes": ["A learned potential took the relaxation's first steps, and DFT finished it. No distortion of lower symmetry was looked for, except any that an order of spins or orbitals brings, so the crystal may be unstable against one.", "The values with spin–orbit coupling rest on a further run, with no atom moved. All the others leave it out. In our tests on four compounds of Pb, formation energies lay 0.12 eV per atom below measured enthalpies on average without the coupling, and 0.03 below with it.", "The hull is built from a list of measured and predicted phases of these elements, in the same method. Most of those were relaxed by a learned potential and then loosely by DFT, which in a few left the potential's cell as it was.", "Without spin–orbit coupling, which lowers free atoms of Tl, Pb, Bi and Po, the cohesive energy is too high.", "A label such as Sr1 counts that element's sites, in the structure's order.", "The formation energy is relative to fcc Sr (ferromagnetic in r²SCAN+rVV10, unlike the real metal; the moments lower that metal by about 8 meV per Sr atom), fcc Pb and trigonal Te.", "Our list of phases has no other structure of this formula, so none was compared.", "Without spin–orbit coupling, the gap in r²SCAN+rVV10 of a compound of Pb, Bi or Po can be far wider than the real one, as it is in PbTe and Bi₂Te₃.", "With spin–orbit coupling a gap in r²SCAN+rVV10 is usually too narrow, so it needn't be nearer the real one than the gap without."], "values": {"formation_energy_eV_per_atom": -1.723, "energy_above_hull_meV_per_atom": 7, "cohesive_energy_eV_per_atom": 4.06, "band_gap_eV": 1.69, "gap_is_direct": true, "least_direct_gap_eV": 1.69, "density_g_per_cm3": 5.44, "volume_Å3_per_atom": 36.51, "magnetic_order": "none", "formation_energy_with_spin_orbit_eV_per_atom": -1.697, "band_gap_with_spin_orbit_eV": 1.0, "least_direct_gap_with_spin_orbit_eV": 1.0, "dimensions_of_bonding": 3, "is_polar": false, "nearest_neighbours_Å": {"Pb–Te": 3.29, "Sr–Te": 3.3}, "neighbours": {"Sr1": "6 Te (4 at 3.32, 1 at 3.34 and 1 at 3.35 Å) [SrTe₆ octahedron]", "Sr2": "6 Te (1 at 3.30, 4 at 3.32 and 1 at 3.34 Å) [SrTe₆ octahedron]", "Pb": "6 Te (2 at 3.29 and 4 at 3.32 Å) [PbTe₆ octahedron]", "Te1": "2 Sr at 3.30 Å and 4 Pb at 3.32 Å", "Te2": "1 Pb at 3.29 Å and 5 Sr (4 at 3.32 and 1 at 3.35 Å)", "Te3": "6 Sr (4 at 3.32 and 2 at 3.34 Å)"}, "lowest_mixture_of_other_formulas": [{"formula": "SrTe", "space_group": "Fm-3m", "share_of_atoms": 0.8, "formation_energy_eV_per_atom": -2.04, "structure_is_from": "the Materials Project"}, {"formula": "PbTe", "space_group": "Fm-3m", "share_of_atoms": 0.2, "formation_energy_eV_per_atom": -0.489, "structure_is_from": "the Materials Project"}], "energy_above_that_mixture_meV_per_atom": 7}, "structure": {"cell": {"a": 4.688, "c": 33.226}, "sites": [["Sr", "4e", 0, 0, 0.1998], ["Sr", "4e", 0, 0, 0.4008], ["Pb", "2a", 0, 0, 0], ["Te", "2b", 0, 0, 0.5], ["Te", "4e", 0, 0, 0.0989], ["Te", "4e", 0, 0, 0.3002]], "relaxed_in": "r²SCAN+rVV10", "before_relaxation": {"source": "a calculated one from the Alexandria database", "space_group": "I4/mmm", "cell": {"a": 4.727, "c": 33.514}, "sites": [["Sr", "4e", 0, 0, 0.1998], ["Sr", "4e", 0, 0, 0.4007], ["Pb", "2a", 0, 0, 0], ["Te", "2b", 0, 0, 0.5], ["Te", "4e", 0, 0, 0.099], ["Te", "4e", 0, 0, 0.3001]]}}, "notes_on_the_results": {"notes": ["Through its 6 Te, Sr1 shares edges with 12 Sr, and corners with 5 Sr (Sr–Te–Sr 180°) and 1 Pb. Through its 6 Te, Sr2 shares edges with 8 Sr and 4 Pb, and corners with 6 Sr (Sr–Te–Sr 180°). Through its 6 Te, Pb shares edges with 8 Sr and 4 Pb, and corners with 2 Sr and 4 Pb (Pb–Te–Pb 180°).", "The relaxed crystal is itself among the listed phases, one from Alexandria.", "No moments survive from a start with parallel spins.", "The band gap is direct, at the zone-boundary point k = (0.5, 0, 0.5). Here k is in the reciprocal axes of the conventional cell."], "on_the_method": {"known_error": "On compounds with a large volume per atom in our tests, it missed measured formation enthalpies by 0.06 eV per atom and volumes by 1.7% on average. Its competing phases and elements may have used any of our builds. Put on one zero, their energies agreed within 0.13 meV per atom in nine of ten, but about one magnetic run in fifty ended in another state."}}, "run_times": {"relaxation_and_ground_state": ["The learned potential PET-MAD, first guess at the structure, which DFT may not use (10 atoms): 13 s on 4 vCPUs (AMD EPYC).", "r²SCAN+rVV10 single point, 2 runs (10 atoms, 25 k-points): 8 s and 13 s (spin-polarised) on 4 vCPUs (Intel Xeon).", "r²SCAN+rVV10 relaxation (10 atoms, 25 k-points, 5 steps): 21 s on 4 vCPUs (Intel Xeon).", "r²SCAN+rVV10 relaxation (10 atoms, 128 k-points, 2 steps): 12 s on 16 vCPUs (Intel Xeon).", "r²SCAN+rVV10 single point with band energies (10 atoms, 25 k-points, bands at 50 k-points): 14 s on 16 vCPUs (Intel Xeon).", "r²SCAN+rVV10 single point with band energies (10 atoms, 25 k-points, bands at 24 k-points): 28 s on 4 vCPUs (Intel Xeon).", "r²SCAN+rVV10+SOC single point with band energies, 2 runs (10 atoms, 25 k-points): 13 s (bands at 8 k-points) and 18 s (with a search for the band edges over many further k-points) on 16 vCPUs (Intel Xeon).", "Together these used 21 vCPU-minutes."]}}